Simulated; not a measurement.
{"material": "AlN with Zn on 16.7% of the cation sites and Hf on 16.7% of the cation sites, as a (0001) film at -2% biaxial strain", "series": ["AlN with 8 X on cation sites and 8 Hf on cation sites, in a cell of 48 formula units, as a film at -2% strain: the element X changes", "AlN with 8 Zn on cation sites and 8 X on cation sites, in a cell of 48 formula units, as a film at -2% strain: the element X changes", "AlN with n Zn on cation sites and n Hf on cation sites, in a cell of 48 formula units, as a film at -2% strain: the number n changes", "AlN with 8 Zn on cation sites and 8 Hf on cation sites, in a cell of 48 formula units, as a film: the strain changes"], "method": "Plane-wave PAW DFT in our DFT code, with static nuclei, in a neutral periodic cell of 48 formula units, Al32Zn8Hf8N48. Structures were searched with the learned potential PET-MAD, which also proposed the steps, and relaxed on r²SCAN+rVV10's forces at the k-point (¼, ¼, ¼). Values in r²SCAN, PBEsol and LDA are each relaxed again in that functional, on its own lattice, and HSE06's are single points on the r²SCAN+rVV10 structures. Energies, gaps and charges are taken on four k-points that include Γ, after a search for lower electronic states, which also tries spin in the main method, and in the others if the gap is narrow. A gap is between the last filled and the first empty level there, a defect's included. The smooth cutoff is centred at 570 eV, or 510 eV in HSE06. The film is a bulk cell with no surfaces, whose plane is held at this strain from the same composition's stress-free wurtzite phase (positive is tensile). Its height is free. The cations are in one fixed quasi-random arrangement. Coordinations are Hoppe's effective ones, with their weighted bond lengths. The dopants' and vacancies' sites aren't searched again in the reversed state, so it can differ in energy. Uniform reversal is a climbing elastic band on which the columns of atoms along c are held in step. The atoms are otherwise free. A barrier is its top over the starting state. That top wasn't tested for a second unstable direction, so a lower way may lie beside it. The polarisation is half the charge that a reversal moves along c, by Berry phases. Those phases, and the images' and the reversed state's energies, are at (¼, ¼, ¼). The steepest slope is the field along c at which the band's own path would run downhill throughout. Nothing is relaxed in a field, so it only estimates the intrinsic coercive field. Real films switch by nuclei and moving walls, at lower fields. The free path holds no atoms, and its barrier depends on the cell's size. It was searched with PET-MAD, on which its way between the saddles rests. The other methods have only the saddle that is highest in the main one.", "known_errors": ["The checks against measurements give mean differences, for r²SCAN+rVV10 unless another method is named. Our marks were set beforehand. A value's is in brackets, and changes between compositions or stresses have to be within 50% of their size, with 80% going the right way.", "The polarisation, against the remanent one of AlScN, AlBN, AlYN, AlGdN, GaScN and ZnMgO films: 7% off on 15 values (mark 10%); the changes are 37% off; 6 of 6 go the right way. This met our marks.", "The steepest slope of a uniform reversal's energy against its polarisation, in stress-free cells, against alloy films' coercive fields: 4.0 times as large on 9 values (mark 50%). This missed our marks. In clamped AlScN it's 6 times. Films switch by nuclei and moving walls.", "That slope's relative changes, against those of coercive fields: the changes are 39% off; 12 of 14 go the right way. This met our marks.", "Barriers have no measured values. Other dopants weren't checked, nor the effects of vacancies.", "VASP's r²SCAN+rVV10 differs by 1% on 6 barriers (of 228 meV per formula unit on average).", "In undoped crystals, on 24 barriers (of 409 meV per formula unit on average), the differences from the RPA are 3% for r²SCAN+rVV10, 4% for r²SCAN, 8% for PBEsol, 4% for LDA and 2% for HSE06.", "The free path is searched twice, the second time harder, and the lower sound one is kept. ", "Our DFT code warns that the Berry phases' mesh is coarse, but 2×2×4 k-points changed 7 polarisations by 0.2% at most.", "Another quasi-random arrangement of the dopants changed 12 uniform barriers by 4% on average, and 19 meV per formula unit at most."], "starting_state": {"r²SCAN+rVV10": {"a_A": 3.149, "c_A": 5.144, "c_over_a": 1.633, "mean_u": 0.3787, "least_and_most_buckling_of_a_column_A": [0.42, 0.72], "volume_per_cation_site_A3": 22.09, "by_element": {"Al": {"coordination": 3.9, "bond_A": 1.882, "bader_charge_e": 2.5}, "Zn": {"coordination": 3.9, "bond_A": 2.017, "bader_charge_e": 1.09}, "Hf": {"coordination": 3.9, "bond_A": 2.027, "bader_charge_e": 2.31}, "N": {"coordination": 3.8, "bond_A": 1.919, "bader_charge_e": -2.23}}, "mean_stress_in_the_plane_GPa": -7.5}, "gap_eV": {"r²SCAN+rVV10": 2.22, "HSE06": 3.01}}, "uniform_reversal": {"by the layered hexagonal structure": {"motion": "Each buckled layer flattens, and buckles the other way.", "barrier_meV_per_formula_unit": {"r²SCAN+rVV10": 455.4, "r²SCAN": 456.2, "PBEsol": 420.7, "LDA": 432.9, "HSE06": 457.9}, "polarisation_uC_per_cm2": {"r²SCAN+rVV10": 131.8, "r²SCAN": 131.5, "PBEsol": 131.3, "LDA": 133.3}, "steepest_slope_as_a_field_there_and_back_MV_per_cm": {"r²SCAN+rVV10": [37.1, 37.3], "r²SCAN": [37.2, 37.5], "PBEsol": [34.1, 34.3], "LDA": [35.4, 35.6]}, "reversed_state's_energy_meV_per_formula_unit": {"r²SCAN+rVV10": -8.2, "r²SCAN": -8.0, "PBEsol": -7.8, "LDA": -8.2}, "r²SCAN+rVV10": {"anions'_mean_travel_against_the_cations_A": 1.247, "effective_charge_of_an_anion_over_that_travel_e": -2.91, "images": {"charge_switched_uC_per_cm2": [0.0, 6.0, 19.4, 42.2, 69.8, 99.4, 130.7, 161.9, 191.6, 219.7, 243.3, 257.2, 263.6], "energy_meV_per_formula_unit": [0.0, 15.5, 71.0, 180.8, 314.0, 416.7, 455.4, 417.4, 315.1, 179.2, 64.9, 7.5, -8.2], "largest_force_left_eV_per_A": 0.03}}, "top": {"r²SCAN+rVV10": {"a_A": 3.149, "c_A": 4.769, "c_over_a": 1.514, "mean_u": 0.4994, "least_and_most_buckling_of_a_column_A": [-0.02, 0.01], "volume_per_cation_site_A3": 20.48, "by_element": {"Al": {"coordination": 3.3, "bond_A": 1.798, "bader_charge_e": 2.51}, "Zn": {"coordination": 3.1, "bond_A": 1.891, "bader_charge_e": 1.09}, "Hf": {"coordination": 4.0, "bond_A": 2.004, "bader_charge_e": 2.32}, "N": {"coordination": 3.2, "bond_A": 1.836, "bader_charge_e": -2.25}}, "mean_stress_in_the_plane_GPa": -36.4}, "gap_eV": {"r²SCAN+rVV10": 1.68, "HSE06": 2.47}}}}, "lowest_free_path_found": {"search": "PET-MAD relaxed 10 paths, towards 1 reversed state. The one that was kept, by its r²SCAN+rVV10 top, began as the route by the layered hexagonal structure, taken by single columns. It has 20 high summits in PET-MAD, of which r²SCAN+rVV10 refined 1.", "barrier_meV_per_formula_unit": {"r²SCAN+rVV10": 73.2, "r²SCAN": 69.6, "PBEsol": 71.2, "LDA": 74.5, "HSE06": 68.2}, "r²SCAN+rVV10": {"barrier_eV_per_cell": 3.51, "barrier_over_the_lowest_uniform_one": 0.16, "columns_at_the_top": {"under a fifth of the way": 5, "on their way": 1, "over four fifths of the way": 18}}, "top": {"r²SCAN+rVV10": {"a_A": 3.149, "c_A": 5.234, "c_over_a": 1.662, "mean_u": 0.5678, "least_and_most_buckling_of_a_column_A": [-0.74, 0.74], "volume_per_cation_site_A3": 22.48, "by_element": {"Al": {"coordination": 3.9, "bond_A": 1.876, "bader_charge_e": 2.5}, "Zn": {"coordination": 3.8, "bond_A": 2.014, "bader_charge_e": 1.08}, "Hf": {"coordination": 4.0, "bond_A": 2.037, "bader_charge_e": 2.33}, "N": {"coordination": 3.8, "bond_A": 1.915, "bader_charge_e": -2.23}}, "mean_stress_in_the_plane_GPa": -7.1}, "gap_eV": {"r²SCAN+rVV10": 2.05, "HSE06": 2.87}}}, "changes": {"from": "AlN with Zn on 16.7% of the cation sites and Hf on 16.7% of the cation sites, as a (0001) film at 0% biaxial strain", "the barrier to uniform reversal by the layered hexagonal structure, in meV per formula unit": {"r²SCAN+rVV10": 138.5, "r²SCAN": 134.0, "PBEsol": 136.5, "LDA": 142.9, "HSE06": 135.9, "methods_agree_on_the_sign": "yes"}, "the barrier on the lowest free path found, in meV per formula unit": {"r²SCAN+rVV10": -1.3, "r²SCAN": -1.8, "PBEsol": -1.0, "LDA": -0.4, "HSE06": -1.9, "methods_agree_on_the_sign": "too close to tell"}, "the polarisation that reverses by the layered hexagonal structure, in μC/cm²": {"r²SCAN+rVV10": 11.3, "r²SCAN": 10.9, "PBEsol": 11.7, "LDA": 12.1, "methods_agree_on_the_sign": "yes"}}, "r²SCAN+rVV10_structure_at_the_top_by_the_layered_hexagonal_structure": {"cell_A": [[9.448, 0.0, 0.0], [0.0, 10.91, 0.0], [0.0, 0.0, 9.537]], "fractional_positions": {"Al": "0.9906 0.0164 0.9852; 0.1629 0.2448 0.9549; 0.9957 0.1662 0.2328; 0.9841 0.0038 0.4563; 0.1590 0.2454 0.4837; 0.9947 0.1641 0.7075; 0.1634 0.4129 0.7136; 0.0049 0.6828 0.2106; 0.1656 0.9337 0.2237; 0.9969 0.5027 0.4690; 0.9971 0.6704 0.7245; 0.1589 0.9348 0.7159; 0.3278 0.1705 0.2311; 0.5024 0.4002 0.2241; 0.5035 0.2428 0.4867; 0.3417 0.4927 0.9614; 0.5064 0.7420 0.9348; 0.4941 0.9267 0.2355; 0.5131 0.7490 0.4995; 0.4988 0.9170 0.7072; 0.8295 0.2452 0.9489; 0.6603 0.1558 0.2308; 0.6685 0.9928 0.4772; 0.8263 0.2468 0.4896; 0.6679 0.1560 0.7123; 0.8404 0.4147 0.7128; 0.6664 0.4970 0.9405; 0.8279 0.9244 0.1943; 0.6727 0.5012 0.4974; 0.8325 0.7563 0.4805; 0.6795 0.6689 0.7253; 0.8306 0.9204 0.7509", "Zn": "0.1618 0.4092 0.2212; 0.3373 0.0036 0.9693; 0.3379 0.0128 0.4744; 0.3266 0.1604 0.7165; 0.5049 0.4133 0.7191; 0.3348 0.6642 0.7166; 0.6471 0.9899 0.9708; 0.8310 0.7565 0.9616", "Hf": "0.0064 0.4978 0.9708; 0.1844 0.7689 0.9491; 0.1709 0.7613 0.4839; 0.4974 0.2434 0.9512; 0.3395 0.6632 0.2146; 0.3391 0.4852 0.4764; 0.8338 0.4087 0.2297; 0.6754 0.6709 0.2086", "N": "0.9934 0.0050 0.2157; 0.1552 0.2434 0.2280; 0.9904 0.1667 0.4778; 0.1460 0.4116 0.4931; 0.9912 0.0030 0.7251; 0.1548 0.2492 0.7100; 0.9949 0.1777 0.9622; 0.1840 0.4088 0.9410; 0.0046 0.5196 0.2047; 0.1652 0.7658 0.2165; 0.9940 0.6638 0.4779; 0.1534 0.9348 0.4579; 0.9984 0.5037 0.7344; 0.1618 0.7622 0.7153; 0.0077 0.6772 0.9570; 0.1517 0.9376 0.9806; 0.3328 0.0049 0.2293; 0.5030 0.2399 0.2116; 0.3322 0.1894 0.4479; 0.5265 0.4045 0.4575; 0.3307 0.9899 0.7135; 0.5056 0.2414 0.7252; 0.3175 0.1699 0.9991; 0.5064 0.4237 0.9835; 0.3397 0.4824 0.2350; 0.5058 0.7658 0.2195; 0.3517 0.6680 0.4484; 0.5034 0.9096 0.4855; 0.3296 0.4944 0.7009; 0.5125 0.7451 0.7145; 0.3508 0.6538 0.9870; 0.4866 0.8970 0.9562; 0.6638 0.9950 0.2429; 0.8253 0.2322 0.2265; 0.6660 0.1606 0.4803; 0.8360 0.4156 0.4659; 0.6682 0.9937 0.7045; 0.8290 0.2518 0.7112; 0.6782 0.1577 0.9612; 0.8223 0.4083 0.9755; 0.6564 0.4922 0.2199; 0.8494 0.7642 0.2360; 0.6729 0.6629 0.4631; 0.8329 0.9157 0.4686; 0.6811 0.5038 0.7173; 0.8368 0.7557 0.7070; 0.6673 0.6585 0.9697; 0.8343 0.9253 0.9755"}}, "run_times": ["one route's r²SCAN+rVV10 relaxations and elastic bands in our DFT code, with starts and steps from PET-MAD (96 atoms): 784 s on 8 vCPUs (AMD EPYC 9755).", "a search for paths with PET-MAD, and its r²SCAN+rVV10 saddles in our DFT code, 2 runs (96 atoms): 2,286 to 6,708 s each on 16 vCPUs (AMD EPYC 9755, Intel Xeon 6975P-C).", "r²SCAN+rVV10 single points in our DFT code, with a search for lower electronic states and Bader charges (96 atoms): 614 s on 8 vCPUs (AMD EPYC 9755).", "the phases, bands and saddle relaxed again in r²SCAN, in our DFT code, with steps from PET-MAD (96 atoms): 643 s on 8 vCPUs (AMD EPYC 9755).", "r²SCAN single points in our DFT code, with a search for lower electronic states (96 atoms): 306 s on 8 vCPUs (AMD EPYC 9755).", "the phases, bands and saddle relaxed again in PBEsol, in our DFT code, with steps from PET-MAD (96 atoms): 394 s on 8 vCPUs (AMD EPYC 9755).", "PBEsol single points in our DFT code, with a search for lower electronic states (96 atoms): 66 s on 8 vCPUs (AMD EPYC 9755).", "the phases, bands and saddle relaxed again in LDA, in our DFT code, with steps from PET-MAD (96 atoms): 621 s on 8 vCPUs (AMD EPYC 9755).", "LDA single points in our DFT code, with a search for lower electronic states (96 atoms): 55 s on 8 vCPUs (AMD EPYC 9755).", "HSE06 single points in our DFT code, with a search for lower electronic states (96 atoms): 29 s on one H100.", "r²SCAN+rVV10 single points in our DFT code, with a search for lower electronic states and Berry phases (96 atoms): 602 s on 8 vCPUs (AMD EPYC 9755).", "r²SCAN single points in our DFT code, with a search for lower electronic states and Berry phases (96 atoms): 466 s on 8 vCPUs (AMD EPYC 9755).", "PBEsol single points in our DFT code, with a search for lower electronic states and Berry phases (96 atoms): 172 s on 8 vCPUs (AMD EPYC 9755).", "LDA single points in our DFT code, with a search for lower electronic states and Berry phases (96 atoms): 109 s on 8 vCPUs (AMD EPYC 9755)."]}